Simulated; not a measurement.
{"formula": "Al3H7S", "space_group": "P3m1", "property": "electric field gradients and quadrupole couplings", "method": {"name": "r²SCAN+rVV10", "program": "dft", "known_error": "In our tests on 74 crystals, 83 quadrupole couplings of various elements lay typically 10% from the measured ones, and within 25% four times in five, though small ones can be far off."}, "notes": ["The gradients are for atoms at rest. Vzz is the tensor's principal value of largest size. A coupling is the size of eQVzz/h, for the isotope's tabulated quadrupole moment Q (Stone, IAEA, INDC(NDS)-0833, 2021). A site's number counts its element's sites in the structure's order.", "Our tests had no ²H.", "The remaining notes are on the crystal's structure and ground state.", "The gap in r²SCAN+rVV10 is typically 20 to 30% too narrow, by our tests."], "caution": "Some of these results are doubtful; see the notes after them.", "structure": {"cell": {"a": 5.569, "c": 5.407}, "sites": [["Al", "3d", 0.1674, 0.8326, 0], ["H", "1a", 0, 0, 0.2037], ["H", "3d", 0.4762, 0.5238, 0.1684], ["H", "3d", 0.8533, 0.1467, 0.8665], ["S", "1b", "1/3", "2/3", 0.6946]], "relaxed_in": "r²SCAN+rVV10", "starting_structure": "a calculated one from the Alexandria database"}, "values": {"sites": {"Al": {"Vzz_1e21_V_per_m2": 1.41, "asymmetry": 0.56, "Vzz_axis": "at 84° to the line to its nearest atom, an H", "isotope": "27Al", "quadrupole_coupling_size_MHz": 4.99, "highest_NQR_line_MHz": 1.42}, "H1": {"Vzz_1e21_V_per_m2": -0.126, "asymmetry": 0.0, "isotope": "2H", "quadrupole_coupling_size_MHz": 0.0087, "highest_NQR_line_MHz": 0.0065}, "H2": {"Vzz_1e21_V_per_m2": 0.67, "asymmetry": 0.83, "isotope": "2H", "quadrupole_coupling_size_MHz": 0.046, "highest_NQR_line_MHz": 0.044}, "H3": {"Vzz_1e21_V_per_m2": 0.99, "asymmetry": 0.56, "isotope": "2H", "quadrupole_coupling_size_MHz": 0.068, "highest_NQR_line_MHz": 0.061}, "S": {"Vzz_1e21_V_per_m2": 2.21, "asymmetry": 0.0, "isotope": "33S", "quadrupole_coupling_size_MHz": 3.71, "highest_NQR_line_MHz": 1.86}}}, "ground_state": {"method": "r²SCAN+rVV10", "program": "dft", "energy_above_hull_meV_per_atom": 73, "magnetic_order": "none"}, "notes_on_the_results": {"notes": ["By Löwdin's projections, Al's p orbital along the axis of Vzz holds 0.52 electrons, and the two across it 0.57 each on average. These counts move charge from anions to cations, so they compare only between sites with like neighbours, and to about 0.03 electron. In our tests an imbalance of under 0.2 electron followed the gradient poorly.", "Where the asymmetry is near 1, Vzz's sign and axis say little."]}, "run_times": {"this_property": ["r²SCAN+rVV10 single point with electric field gradients (11 atoms, 336 k-points): 16 s on 4 vCPUs (Intel Xeon).", "r²SCAN+rVV10 single point (11 atoms, 336 k-points): 20 s on 4 vCPUs (Intel Xeon).", "Together these used 2.4 vCPU-minutes."]}}